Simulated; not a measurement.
{"formula": "AgAu14Ge", "space_group": "Amm2", "property": "relaxed structure and formation energy", "method": {"name": "r²SCAN", "program": "dft", "known_error": "On alloys and other crystals with few anions or none in our tests, it missed measured formation enthalpies by 0.05 eV per atom and volumes by 1.5% on average. Its competing phases and elements may have used any of our builds. Put on one zero, their energies agreed within 0.13 meV per atom in nine of ten, but about one magnetic run in fifty ended in another state."}, "notes": ["A learned potential took the relaxation's first steps, and DFT finished it. No distortion of lower symmetry was looked for, except any that an order of spins or orbitals brings, so the crystal may be unstable against one.", "The values with spin–orbit coupling rest on a further run, with no atom moved. All the others leave it out.", "The hull is built from a list of measured and predicted phases of these elements, in the same method. Most of those were relaxed by a learned potential and then loosely by DFT, which in a few left the potential's cell as it was.", "In our tests the cohesive energies of 22 transition metals missed by 0.4 eV per atom on average, and a compound carries its elements' errors in proportion.", "The states at the Fermi level are averaged over about 0.1 eV.", "A label such as Au1 counts that element's sites, in the structure's order.", "The formation energy is relative to fcc Ag, fcc Au and diamond Ge.", "Our list of phases has no other structure of this formula, so none was compared."], "structure": {"cell": {"a": 9.561, "b": 5.845, "c": 10.051}, "sites": [["Ag", "2a", 0, 0, 0], ["Au", "2b", 0.5, 0, 0.1595], ["Au", "2b", 0.5, 0, 0.6606], ["Au", "4c", 0.2483, 0, 0.8298], ["Au", "4c", 0.2499, 0, 0.3288], ["Au", "4d", 0, 0.2486, 0.251], ["Au", "4e", 0.5, 0.2499, 0.9106], ["Au", "8f", 0.2476, 0.2492, 0.5785], ["Ge", "2a", 0, 0, 0.5061]], "relaxed_in": "r²SCAN", "before_relaxation": {"source": "a calculated one from the Alexandria database", "space_group": "Amm2", "cell": {"a": 9.731, "b": 5.989, "c": 9.958}, "sites": [["Ag", "2a", 0, 0, 0], ["Au", "2b", 0.5, 0, 0.1508], ["Au", "2b", 0.5, 0, 0.6519], ["Au", "4c", 0.2485, 0, 0.8252], ["Au", "4c", 0.2505, 0, 0.323], ["Au", "4d", 0, 0.2498, 0.2498], ["Au", "4e", 0.5, 0.2495, 0.9014], ["Au", "8f", 0.2484, 0.248, 0.5733], ["Ge", "2a", 0, 0, 0.5025]]}}, "values": {"formation_energy_eV_per_atom": 0.03, "energy_above_hull_meV_per_atom": 46, "cohesive_energy_eV_per_atom": 3.39, "band_gap_eV": 0.0, "states_at_fermi_level_per_eV_per_atom": 0.36, "unenhanced_sommerfeld_coefficient_mJ_per_K2_per_mol_of_atoms": 0.84, "density_g_per_cm3": 17.37, "volume_Å3_per_atom": 17.55, "magnetic_order": "none", "formation_energy_with_spin_orbit_eV_per_atom": 0.032, "band_gap_with_spin_orbit_eV": 0.0, "states_at_fermi_level_with_spin_orbit_per_eV_per_atom": 0.36, "dimensions_of_bonding": 3, "is_polar": true, "nearest_neighbours_Å": {"Au–Ge": 2.87, "Ag–Au": 2.89, "Au–Au": 2.9}, "neighbours": {"Ag": "10 Au at 2.89 to 2.93 Å and 2 Ge at 2.92 Å [anticuboctahedron]", "Au1, Au2 and Au6": "12 Au at 2.90 to 2.95 Å [anticuboctahedron]", "Au3": "11 Au at 2.90 to 2.95 Å and 1 Ag at 2.93 Å [cuboctahedron]", "Au4": "11 Au at 2.90 to 2.93 Å and 1 Ge at 2.98 Å [cuboctahedron]", "Au5": "2 Ge at 2.87 and 2.95 Å, 2 Ag at 2.90 and 2.91 Å and 8 Au at 2.90 to 2.94 Å [anticuboctahedron]", "Au7": "1 Ge at 2.87 Å, 1 Ag at 2.89 Å and 10 Au at 2.90 to 2.95 Å [cuboctahedron]", "Ge": "10 Au (6 at 2.87, 2 at 2.95 and 2 at 2.98 Å) and 2 Ag at 2.92 Å [anticuboctahedron]"}, "lowest_mixture_of_other_formulas": [{"formula": "AgAu8", "space_group": "I4/mmm", "share_of_atoms": 0.562, "formation_energy_eV_per_atom": -0.028, "structure_is_from": "Alexandria"}, {"formula": "Au", "share_of_atoms": 0.375}, {"formula": "Ge", "share_of_atoms": 0.062}], "energy_above_that_mixture_meV_per_atom": 46}, "notes_on_the_results": {"notes": ["No lower state came from starting with parallel spins."]}, "run_times": {"relaxation_and_ground_state": ["The learned potential PET-MAD, first guess at the structure, which DFT may not use (16 atoms): 15 s on 4 vCPUs (AMD EPYC).", "r²SCAN single point, 2 runs (16 atoms): 19 s (32 k-points, spin-polarised) and 19 s (120 k-points, light settings) on 4 vCPUs (AMD EPYC).", "r²SCAN single point, 3 runs (16 atoms): from 23 s (120 k-points, spin-polarised, light settings) to 33 s (864 k-points) on 16 vCPUs, summing to 88 s.", "r²SCAN relaxation, 2 runs (16 atoms): 29 s (144 k-points, 6 steps) and 2.1 min (864 k-points, 5 steps) on 16 vCPUs (Intel Xeon).", "r²SCAN single point with band energies (16 atoms, 180 k-points, bands at 154 k-points): 1.7 min on 16 vCPUs (Intel Xeon).", "r²SCAN single point with density of states (16 atoms, 75 k-points, 600-point k-mesh for the density of states): 42 s on 16 vCPUs (Intel Xeon).", "r²SCAN+SOC single point with density of states (16 atoms, 75 k-points, 600-point k-mesh for the density of states): 2.5 min on 16 vCPUs (Intel Xeon).", "Together these used 2.4 vCPU-hours."]}}